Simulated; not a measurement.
{"formula": "MgGa2SnO6", "space_group": "R3", "property": "Seebeck coefficient against doping and temperature", "of": {"carriers": "holes"}, "method": {"name": "Boltzmann equation at a constant relaxation time, on HSE06's bands with spin–orbit coupling, as our own script fitted them to its levels and r²SCAN's", "program": "The DFT code and BoltzTraP2 26.3.1", "known_error": "In our only tests with gaps over 1 eV in r²SCAN, on three oxides and TiCoSb, whose gaps reach 2.2 eV, it fell short of all 14 measured coefficients, typically by a third."}, "notes": ["BoltzTraP2 interpolated the bands from 236 k-points that symmetry leaves distinct, and misses further points near the edges by about 2 meV.", "Each mass is that of one parabolic band with as many holes and the same conductivity or Seebeck coefficient.", "The values without an axis are for grains of all orientations side by side.", "While one sign of carrier conducts, the coefficient depends on how the relaxation time changes with energy, and not on its length. The second set of values has scattering in proportion to the density of states, which in doped crystals missed measurements by more, nearly always falling short, and sometimes had the wrong sign.", "Doping only moves the Fermi level in the static crystal's bands, which is crude at 10²¹ per cm³. Phonon drag and polarons are left out, and whether the crystal can be so doped or so heated isn't calculated.", "The remaining notes are on the crystal's structure and ground state.", "The gap in r²SCAN is typically 20 to 30% too narrow, by our tests."], "caution": "Some of these results are doubtful; see the notes after them.", "structure": {"cell": {"a": 5.12, "c": 13.753}, "sites": [["Mg", "3a", 0, 0, 0], ["Ga", "3a", 0, 0, 0.2129], ["Ga", "3a", 0, 0, 0.7105], ["Sn", "3a", 0, 0, 0.5014], ["O", "9b", 0.0378, 0.3553, 0.7733], ["O", "9b", 0.0427, 0.6855, 0.2727]], "relaxed_in": "r²SCAN", "starting_structure": "a calculated one from the Alexandria database"}, "values": {"net_doping_per_cm3": [1e+18, 1e+19, 1e+20, 1e+21], "seebeck_coefficient_microvolt_per_K": {"300 K": [730, 532, 336, 154], "600 K": [825, 627, 429, 236], "900 K": [875, 677, 479, 283]}, "seebeck_coefficient_with_scattering_by_density_of_states_microvolt_per_K": {"300 K": [657, 460, 266, 98], "600 K": [761, 563, 366, 176], "900 K": [819, 621, 423, 229]}, "seebeck_coefficient_by_axis_microvolt_per_K": {"a": {"300 K": [718, 520, 324, 142], "600 K": [816, 618, 421, 230], "900 K": [872, 674, 476, 281]}, "c": {"300 K": [750, 552, 355, 171], "600 K": [836, 638, 440, 245], "900 K": [879, 680, 482, 285]}}, "conductivity_over_relaxation_time_1e18_per_ohm_m_s": {"300 K": [0.011, 0.11, 1.1, 9.6], "600 K": [0.0076, 0.076, 0.76, 7.1], "900 K": [0.0058, 0.058, 0.57, 5.5]}, "conductivity_over_relaxation_time_by_axis_1e18_per_ohm_m_s": {"a": {"300 K": [0.011, 0.11, 1.0, 8.5], "600 K": [0.0065, 0.065, 0.65, 5.9], "900 K": [0.0048, 0.048, 0.48, 4.5]}, "c": {"300 K": [0.013, 0.13, 1.3, 12], "600 K": [0.0098, 0.098, 0.98, 9.4], "900 K": [0.0077, 0.077, 0.76, 7.4]}}, "fermi_level_below_the_valence_band_top_eV": {"300 K": [-0.16, -0.1, -0.04, 0.04], "600 K": [-0.38, -0.26, -0.14, -0.01], "900 K": [-0.63, -0.45, -0.27, -0.09]}, "conductivity_mass_in_electron_masses": {"300 K": [2.5, 2.5, 2.5, 2.9], "600 K": [3.7, 3.7, 3.7, 4.0], "900 K": [4.9, 4.9, 4.9, 5.1]}, "seebeck_mass_in_electron_masses": {"300 K": [6.3, 6.3, 6.3, 6.4], "600 K": [6.5, 6.5, 6.5, 6.5], "900 K": [6.4, 6.4, 6.4, 6.4]}, "highest_power_factor_over_relaxation_time_1e10_W_per_m_K2_s": {"300 K": 23, "600 K": 40, "900 K": 44}, "doping_at_that_power_factor_per_cm3": {"300 K": 9e+20, "600 K": 1e+21, "900 K": 1e+21}, "seebeck_coefficient_at_that_power_factor_microvolt_per_K": {"300 K": 162, "600 K": 236, "900 K": 283}, "gap_of_these_bands_eV": 4.29}, "ground_state": {"method": "r²SCAN", "program": "dft", "energy_above_hull_meV_per_atom": 59, "magnetic_order": "none"}, "notes_on_the_results": {"notes": ["The bands are r²SCAN's, corrected by a fit to HSE06's own levels at 46 k-points. Near the edges the fit misses a point that is left out of it by about 5 meV, on average.", "The bands have a gap of 4.29 eV, against a gap of 3.28 eV in r²SCAN with spin–orbit coupling.", "Within 0.3 eV of their top, the valence bands have maxima at a point near k = (0.17, 0.17, 0) (6 valleys), at the zone-boundary point k = (0, 0.5, 1) (3 valleys, 0.15 eV lower), at a point near k = (0.24, −0.06, 0.12) (6 valleys, 0.16 eV lower), at the zone-boundary point k = (0, 0, 1.5) (one valley, 0.17 eV lower) and further off at other points. Here k is in the reciprocal axes of the conventional cell. Valleys with a barrier of under 15 meV between them count as one.", "The highest power factor is sought among the dopings of 10¹⁷ to 10²¹ per cm³ that give the coefficient the carriers' own sign, and leave the Fermi level within 0.5 eV of the gap. At 600 and 900 K it is still rising at one of those limits."]}, "run_times": {"this_property": ["r²SCAN+SOC single point with band energies, 5 runs (10 atoms, 98 k-points): from 8 s (bands at 27 k-points) to 32 s (bands at 106 k-points) on 16 vCPUs (Intel Xeon), summing to 94 s.", "r²SCAN+SOC single point with band energies (10 atoms, 98 k-points, bands at 4 k-points): 11 s on 4 vCPUs (AMD EPYC).", "Gaussian-process model of a hybrid's correction to the bands, 3 runs: 2 to 3 s each on 4 vCPUs (AMD EPYC), summing to 7 s.", "HSE06+SOC single point with band energies, 2 runs (10 atoms, 50 k-points, light settings): 57 s (bands at 20 k-points) and 2.0 min (bands at 16 k-points) on 16 vCPUs.", "BoltzTraP2, band interpolation and Boltzmann transport (10 atoms, 20 bands, 236 irreducible k-points): 15 s on 4 vCPUs (AMD EPYC).", "BoltzTraP2, band interpolation and search for valleys (10 atoms, 20 bands, 236 irreducible k-points): 6 s on 4 vCPUs (AMD EPYC).", "Together these used 75 vCPU-minutes."]}}